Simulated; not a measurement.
{"formula": "Sr3In2As4", "space_group": "Pnnm", "property": "phonon spectrum", "method": {"name": "harmonic phonons by finite displacements in r²SCAN+rVV10", "program": "The DFT code for the forces and phonopy 4.13 for the interpolation, with our own scripts for the force constants and sums", "known_error": "In our tests of r²SCAN on insulators without moments, the highest optical frequency at Γ, without any longitudinal shift, was typically 1.3% from the measured one (91 crystals) and the entropy at 298 K 1.2% (62), with nine in ten within about 6 and 4%, but one soft polar mode was 30% too low."}, "notes": ["The force constants are from frozen waves at 8 distinct wavevectors, on a superlattice that is at least 8 Å across.", "The LO–TO splitting is from Born charges and ε∞ found by perturbation theory with r²SCAN.", "The optical frequencies at Γ are without the shift of the longitudinal modes.", "On a superlattice under 10 Å across the displacements may be off by 5% or more, since it has few of the long waves on which they rest.", "The sums over the modes are given whether or not the crystal survives to each temperature, and leave out anharmonicity and thermal expansion.", "An instability between the calculated wavevectors could be missed, as could a weak one to a uniform strain.", "The Debye temperature is that of a Debye spectrum with the same mean frequency, and can lie far from the usual one, which rests on the sound waves.", "The dispersion's lines are in the reciprocal axes of the conventional cell, and run from Γ up to the wave that doubles the primitive cell. A point with * is interpolated, which is least sure for the lowest branches, and can make a real mode imaginary. At ζ = 0 the longitudinal modes have their shift for that direction. On a superlattice under 10 Å across, a low mode with * can be off by half or more, as one was in our test of HfVGe.", "Wavevectors q are in the reciprocal axes of the conventional cell."], "caution": "The crystal's structure or ground state is in some doubt; see the notes after the results.", "structure": {"cell": {"a": 6.951, "b": 16.661, "c": 4.433}, "sites": [["Sr", "2a", 0, 0, 0], ["Sr", "4g", 0.2914, 0.1982, 0], ["In", "4g", 0.1363, 0.4144, 0], ["As", "4g", 0.2384, 0.8327, 0], ["As", "4g", 0.2431, 0.569, 0]], "relaxed_in": "r²SCAN+rVV10", "starting_structure": "a calculated one from the Alexandria database"}, "values": {"has_imaginary_modes": false, "highest_frequency_cm-1": 227, "optical_frequencies_at_gamma_cm-1": [33, 52, 52, 53, 59, 64, 71, 77, 80, 81, 85, 88, 90, 91, 92, 92, 95, 98, 99, 104, 109, 109, 115, 116, 121, 122, 128, 134, 136, 142, 144, 152, 160, 163, 164, 168, 170, 170, 170, 172, 172, 172, 184, 191, 196, 197, 200, 202, 206, 209, 221], "highest_longitudinal_frequency_at_gamma_cm-1": 227, "frequencies_at_zone_boundary_cm-1": {"q = (0, 1/2, 0)": [21, 21, 29, 29, 40, 40, 61, 61, 64, 64, 79, 79, 83, 83, 85, 85, 93, 93, 95, 95, 97, 97, 112, 112, 113, 113, 118, 118, 122, 122, 136, 136, 143, 143, 158, 158, 164, 164, 170, 170, 171, 171, 171, 171, 184, 184, 196, 196, 198, 198, 208, 208, 221, 221], "q = (1/2, 0, 0)": [35, 35, 51, 51, 52, 52, 59, 59, 63, 63, 73, 73, 85, 85, 86, 86, 94, 94, 95, 95, 101, 101, 113, 113, 113, 113, 123, 123, 124, 124, 132, 132, 146, 146, 149, 149, 162, 162, 170, 170, 170, 170, 171, 171, 183, 183, 193, 193, 204, 204, 210, 210, 217, 217], "q = (1/2, 1/2, 0)": [36, 36, 50, 50, 53, 53, 60, 60, 68, 68, 74, 74, 74, 74, 85, 85, 92, 92, 95, 95, 106, 106, 113, 113, 115, 115, 120, 120, 123, 123, 137, 137, 146, 146, 147, 147, 162, 162, 169, 169, 170, 170, 170, 170, 184, 184, 196, 196, 201, 201, 211, 211, 216, 216], "q = (1/2, 0, 1/2)": [50, 50, 59, 59, 67, 67, 70, 70, 73, 73, 89, 89, 95, 95, 97, 97, 102, 102, 104, 104, 106, 106, 113, 113, 113, 113, 121, 121, 135, 135, 142, 142, 154, 154, 159, 159, 161, 161, 165, 165, 176, 176, 179, 179, 181, 181, 191, 191, 195, 195, 198, 198, 202, 202], "q = (1/2, 1/2, 1/2)": [50, 50, 60, 60, 65, 65, 71, 71, 72, 72, 89, 89, 94, 94, 101, 101, 102, 102, 105, 105, 106, 106, 108, 108, 116, 116, 121, 121, 132, 132, 145, 145, 151, 151, 159, 159, 162, 162, 165, 165, 176, 176, 179, 179, 182, 182, 191, 191, 195, 195, 198, 198, 202, 202], "q = (0, 1/2, 1/2)": [65, 65, 70, 70, 74, 74, 76, 76, 79, 79, 88, 88, 89, 89, 92, 92, 100, 100, 103, 103, 103, 103, 114, 114, 116, 116, 119, 119, 127, 127, 135, 135, 143, 143, 158, 158, 163, 163, 167, 167, 174, 174, 179, 179, 183, 183, 185, 185, 196, 196, 197, 197, 206, 206], "q = (0, 0, 1/2)": [65, 65, 70, 70, 73, 73, 76, 76, 79, 79, 83, 83, 92, 92, 97, 97, 99, 99, 100, 100, 103, 103, 114, 114, 115, 115, 119, 119, 126, 126, 139, 139, 141, 141, 158, 158, 163, 163, 167, 167, 173, 173, 180, 180, 183, 183, 185, 185, 196, 196, 197, 197, 206, 206]}, "dispersion_cm-1": {"(ζ, 0, 0)": {"ζ = 0": [0, 0, 0, 33, 52, 52, 53, 62, 64, 71, 80, 80, 81, 85, 88, 90, 91, 93, 93, 96, 98, 99, 104, 109, 109, 115, 116, 121, 128, 134, 136, 138, 142, 144, 152, 162, 163, 164, 168, 170, 170, 170, 172, 172, 173, 184, 191, 197, 200, 202, 206, 209, 210, 227], "ζ = 1/4*": [23, 29, 33, 38, 46, 56, 58, 63, 64, 66, 74, 77, 84, 84, 86, 91, 91, 93, 95, 96, 101, 101, 107, 110, 110, 115, 116, 119, 129, 132, 134, 138, 144, 145, 151, 152, 162, 163, 168, 170, 170, 170, 171, 172, 180, 184, 191, 195, 200, 206, 206, 210, 213, 222], "ζ = 1/2": [35, 35, 51, 51, 52, 52, 59, 59, 63, 63, 73, 73, 85, 85, 86, 86, 94, 94, 95, 95, 101, 101, 113, 113, 113, 113, 123, 123, 124, 124, 132, 132, 146, 146, 149, 149, 162, 162, 170, 170, 170, 170, 171, 171, 183, 183, 193, 193, 204, 204, 210, 210, 217, 217]}, "(0, ζ, 0)": {"ζ = 0": [0, 0, 0, 33, 52, 52, 53, 59, 64, 71, 77, 80, 81, 85, 88, 90, 91, 93, 93, 95, 98, 99, 104, 109, 109, 115, 116, 122, 122, 128, 134, 140, 142, 144, 155, 160, 163, 164, 170, 170, 170, 172, 172, 172, 183, 184, 191, 196, 198, 202, 206, 209, 221, 222], "ζ = 1/4*": [11, 15, 21, 29, 41, 54, 55, 60, 64, 70, 73, 80, 82, 85, 87, 87, 91, 94, 94, 95, 98, 98, 109, 110, 111, 115, 115, 122, 122, 128, 131, 141, 143, 144, 155, 159, 163, 164, 170, 170, 171, 171, 172, 172, 184, 184, 193, 196, 197, 201, 206, 209, 221, 222], "ζ = 1/2": [21, 21, 29, 29, 40, 40, 61, 61, 64, 64, 79, 79, 83, 83, 85, 85, 93, 93, 95, 95, 97, 97, 112, 112, 113, 113, 118, 118, 122, 122, 136, 136, 143, 143, 158, 158, 164, 164, 170, 170, 171, 171, 171, 171, 184, 184, 196, 196, 198, 198, 208, 208, 221, 221]}, "(0, 0, ζ)": {"ζ = 0": [0, 0, 0, 33, 52, 52, 53, 59, 64, 71, 77, 80, 81, 85, 88, 90, 91, 93, 93, 95, 98, 99, 104, 109, 109, 115, 116, 121, 122, 128, 134, 136, 142, 144, 152, 160, 163, 164, 168, 170, 170, 172, 172, 172, 184, 191, 196, 197, 200, 202, 206, 209, 210, 221], "ζ = 1/4*": [45, 48, 48, 53, 60, 60, 66, 74, 76, 80, 84, 86, 86, 89, 91, 92, 94, 98, 99, 104, 105, 105, 107, 113, 113, 115, 119, 120, 125, 128, 131, 132, 132, 136, 159, 161, 161, 165, 166, 169, 170, 172, 176, 181, 181, 190, 192, 196, 197, 199, 201, 203, 204, 206], "ζ = 1/2": [65, 65, 70, 70, 73, 73, 76, 76, 79, 79, 83, 83, 92, 92, 97, 97, 99, 99, 100, 100, 103, 103, 114, 114, 115, 115, 119, 119, 126, 126, 139, 139, 141, 141, 158, 158, 163, 163, 167, 167, 173, 173, 180, 180, 183, 183, 185, 185, 196, 196, 197, 197, 206, 206]}}, "density_of_states": {"bin_width_cm-1": 20, "percent_of_modes": [0, 2, 6, 12, 15, 15, 11, 5, 16, 12, 7, 0]}, "mean_frequency_cm-1": 127, "mean_frequency_by_element_cm-1": {"Sr": 111, "In": 117, "As": 144}, "debye_temperature_of_the_mean_frequency_K": 244, "widest_gap_cm-1": 0, "zero_point_energy_meV_per_atom": 23.6, "vibrational_free_energy_meV_per_atom": {"50 K": 23, "100 K": 17, "200 K": -7, "298 K": -43, "600 K": -197, "1000 K": -462}, "vibrational_entropy_J_per_K_mol_atoms": {"50 K": 5.4, "100 K": 15.6, "200 K": 30.4, "298 K": 39.8, "600 K": 56.9, "1000 K": 69.6}, "isochoric_heat_capacity_J_per_K_mol_atoms": {"50 K": 10.2, "100 K": 18.7, "200 K": 23.1, "298 K": 24.1, "600 K": 24.7, "1000 K": 24.9}, "isochoric_specific_heat_at_298_K_J_per_g_K": 0.273, "mean_on_site_force_constant_N_per_m": {"Sr": 72, "In": 111, "As": 102}, "rms_displacement_along_one_axis_at_298_K_Å": {"Sr": 0.108, "In": 0.098, "As": 0.097}, "rms_displacement_along_one_axis_at_0_K_Å": {"Sr": 0.045, "In": 0.04, "As": 0.043}, "rms_displacement_by_axis_at_298_K_Å": {"Sr": {"a": 0.126, "b": 0.1, "c": 0.095}, "In": {"a": 0.104, "b": 0.093, "c": 0.099}, "As": {"a": 0.11, "b": 0.091, "c": 0.089}}}, "ground_state": {"method": "r²SCAN+rVV10", "program": "dft", "energy_above_hull_meV_per_atom": 0, "magnetic_order": "none"}, "notes_on_the_results": {"notes": ["The zone's boundary is listed only where a wave doubles the cell. The softest mode there has 38% of its kinetic energy on As, 31% on In and 31% on Sr, and moves the atoms mostly along a.", "The spectrum has no gap wider than 6 cm⁻¹.", "The remaining notes are on the crystal's structure and ground state.", "Learned potentials relaxed some other structures of this formula and put them higher, and DFT didn't calculate them, so one may still be lower.", "At its size, the gap in r²SCAN+rVV10 is typically 20 to 40% too narrow, by our tests, and can be under half the real one."]}, "run_times": {"this_property": ["r²SCAN+rVV10 single point, 79 runs: from 19 s (18 atoms, 128 k-points) to 4.2 min (36 atoms, 64 k-points) on 16 vCPUs, summing to 2.3 h.", "r²SCAN DFPT permittivity and Born charges with their ground state (18 atoms, 84 k-points, further k-points of its own for the field's response): 3.5 min on 16 vCPUs (Intel Xeon).", "phonopy, phonon spectrum and thermal properties from given force constants (18 atoms): 3 s on 4 vCPUs (AMD EPYC).", "phonopy, phonon density of states from given force constants (18 atoms): 2 s on 4 vCPUs (AMD EPYC).", "phonopy, phonon dispersion from given force constants (18 atoms): 2 s on 4 vCPUs (AMD EPYC).", "Together these used 38 vCPU-hours."]}}